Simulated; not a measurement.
{"formula": "Sn4SbAsSe2", "space_group": "P2/m", "property": "relaxed structure and formation energy", "method": {"name": "r²SCAN+rVV10", "program": "dft"}, "notes": ["A learned potential took the relaxation's first steps, and DFT finished it. No distortion of lower symmetry was looked for, except any that an order of spins or orbitals brings, so the crystal may be unstable against one.", "The values with spin–orbit coupling rest on a further run, with no atom moved. All the others leave it out.", "The hull is built from a list of measured and predicted phases of these elements, in the same method. Most of those were relaxed by a learned potential and then loosely by DFT, which in a few left the potential's cell as it was.", "The states at the Fermi level are averaged over about 0.1 eV.", "A label such as Sn1 counts that element's sites, in the structure's order.", "Our list of phases has no other structure of this formula, so none was compared."], "values": {"formation_energy_eV_per_atom": -0.185, "energy_above_hull_meV_per_atom": 83, "cohesive_energy_eV_per_atom": 3.33, "band_gap_eV": 0.0, "states_at_fermi_level_per_eV_per_atom": 0.57, "unenhanced_sommerfeld_coefficient_mJ_per_K2_per_mol_of_atoms": 1.34, "density_g_per_cm3": 6.59, "volume_Å3_per_atom": 26.14, "magnetic_order": "none", "formation_energy_with_spin_orbit_eV_per_atom": -0.178, "band_gap_with_spin_orbit_eV": 0.0, "states_at_fermi_level_with_spin_orbit_per_eV_per_atom": 0.57, "dimensions_of_bonding": 3, "is_polar": false, "nearest_neighbours_Å": {"Sn–As": 2.9, "Sn–Se": 2.96, "Sn–Sb": 2.98}, "neighbours": {"Sn1": "2 As at 2.91 Å, 3 Se (1 at 2.96 and 2 at 3.03 Å) and 1 Sb at 2.99 Å", "Sn2": "1 As at 2.90 Å, 3 Se (2 at 2.96 and 1 at 3.04 Å) and 2 Sb at 2.98 Å [SnAsSe₃, with angles of 89, 92 and 179°]", "Sb": "6 Sn (4 at 2.98 and 2 at 2.99 Å) [octahedron]", "As": "6 Sn (2 at 2.90 and 4 at 2.91 Å)", "Se1": "6 Sn (4 at 3.03 and 2 at 3.04 Å)", "Se2": "6 Sn at 2.96 Å"}, "lowest_mixture_of_other_formulas": [{"formula": "SnSe", "space_group": "Pnma", "share_of_atoms": 0.5, "formation_energy_eV_per_atom": -0.478, "structure_is_from": "the Materials Project"}, {"formula": "Sn4As3", "space_group": "R-3m", "share_of_atoms": 0.292, "formation_energy_eV_per_atom": -0.087, "structure_is_from": "the Materials Project"}, {"formula": "SnSb", "space_group": "C2/m", "share_of_atoms": 0.167, "formation_energy_eV_per_atom": -0.014, "structure_is_by_analogy": true}, {"formula": "Sb", "share_of_atoms": 0.042}], "energy_above_that_mixture_meV_per_atom": 83}, "structure": {"cell": {"a": 7.315, "b": 4.155, "c": 7.28, "beta": 109.04}, "sites": [["Sn", "2m", 0.2412, 0, 0.7385], ["Sn", "2n", 0.2455, 0.5, 0.2576], ["Sb", "1a", 0, 0, 0], ["As", "1f", 0, 0.5, 0.5], ["Se", "1e", 0.5, 0.5, 0], ["Se", "1g", 0.5, 0, 0.5]], "relaxed_in": "r²SCAN+rVV10", "before_relaxation": {"source": "a calculated one from the Alexandria database", "space_group": "P2/m", "cell": {"a": 7.35, "b": 4.237, "c": 7.359, "beta": 108.48}, "sites": [["Sn", "2m", 0.2407, 0, 0.7353], ["Sn", "2n", 0.2469, 0.5, 0.2544], ["Sb", "1a", 0, 0, 0], ["As", "1f", 0, 0.5, 0.5], ["Se", "1e", 0.5, 0.5, 0], ["Se", "1g", 0.5, 0, 0.5]]}}, "notes_on_the_results": {"notes": ["Through its 2 As and 3 Se, Sn1 shares edges with 8 Sn, and corners with 9 Sn (Sn–As/Se–Sn 90 to 180°). Through its 1 As and 3 Se, Sn2 shares edges with 5 Sn, and corners with 10 Sn (Sn–As/Se–Sn 89 to 180°). That count leaves out Sb.", "The formation energy is relative to grey Sn, rhombohedral Sb, grey As and trigonal Se.", "No moments survive from a start with parallel spins."], "on_the_method": {"known_error": "On compounds with a large volume per atom in our tests, it missed measured formation enthalpies by 0.06 eV per atom and volumes by 1.7% on average. Its competing phases and elements may have used any of our builds. Put on one zero, their energies agreed within 0.13 meV per atom in nine of ten, but about one magnetic run in fifty ended in another state."}}, "run_times": {"relaxation_and_ground_state": ["The learned potential PET-MAD, first guess at the structure, which DFT may not use (8 atoms): 12 s on 4 vCPUs (AMD EPYC).", "r²SCAN+rVV10 single point, 2 runs (8 atoms): 9 s (144 k-points, light settings) and 16 s (48 k-points, spin-polarised) on 4 vCPUs (AMD EPYC).", "r²SCAN+rVV10 single point, 2 runs (8 atoms): 7 s (420 k-points) and 7 s (144 k-points, spin-polarised, light settings) on 16 vCPUs (AMD EPYC).", "r²SCAN+rVV10 relaxation, 2 runs (8 atoms): 21 s (200 k-points, 8 steps) and 21 s (420 k-points, 7 steps) on 16 vCPUs (AMD EPYC).", "r²SCAN+rVV10 single point with band energies (8 atoms, 240 k-points, bands at 299 k-points): 15 s on 16 vCPUs (AMD EPYC).", "r²SCAN+rVV10 single point with density of states (8 atoms, 96 k-points, 768-point k-mesh for the density of states): 12 s on 16 vCPUs (AMD EPYC).", "r²SCAN+rVV10+SOC single point with density of states (8 atoms, 96 k-points, 768-point k-mesh for the density of states): 29 s on 16 vCPUs (AMD EPYC).", "Together these used 32 vCPU-minutes."]}}